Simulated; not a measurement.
{"formula": "KMg3Pd(AsO4)3", "space_group": "C2/c", "property": "effective masses", "method": {"name": "r²SCAN without spin–orbit coupling or phonons, as the bare bands' conductivity masses, averaged over each edge's carriers at 300 K", "program": "The DFT code and BoltzTraP2 26.3.1"}, "notes": ["A carrier's mass is the harmonic mean over directions.", "The distance to the next band is the least at one k-point, among the states within 0.1 eV of the edge.", "Values are capped at 50 mₑ. A heavier mass is only rough, and the interpolation's noise can make it far too light.", "Coordinates of k are in the reciprocal axes of the conventional cell.", "The remaining notes are on the crystal's structure and ground state.", "In our tests on compounds of Rh, Ir, Pd, Pt or Au with oxygen or a halogen, the gap in r²SCAN was typically 30 to 50% narrower than HSE06's, which may itself be too wide."], "caution": "Some of these results are doubtful; see the notes after them.", "structure": {"cell": {"a": 12.184, "b": 12.919, "c": 6.73, "beta": 112.71}, "sites": [["K", "4e", 0, 0.0121, 0.25], ["Mg", "4e", 0, 0.7457, 0.25], ["Mg", "8f", 0.2179, 0.1581, 0.6279], ["Pd", "4e", 0, 0.496, 0.25], ["As", "4e", 0, 0.2803, 0.25], ["As", "8f", 0.2375, 0.1156, 0.129], ["O", "8f", 0.0363, 0.2085, 0.4758], ["O", "8f", 0.1058, 0.3726, 0.2696], ["O", "8f", 0.1129, 0.3818, 0.8112], ["O", "8f", 0.1618, 0.1683, 0.8829], ["O", "8f", 0.1853, 0.004, 0.6256], ["O", "8f", 0.2157, 0.1882, 0.3195]], "relaxed_in": "r²SCAN", "starting_structure": "a calculated one from the Materials Cloud three-dimensional crystals database, as copied in the data set Massive Atomic Diversity"}, "values": {"electron_mass_mₑ": 13, "electron_masses_by_direction_mₑ": {"at 7° from a": 9.9, "along b": 11, "at 7° from the normal to the ab plane": 29}, "electron_density_of_states_mass_mₑ": 13, "effective_density_of_conduction_states_at_300_K_per_cm3": 1.2e+21, "conduction_bottom_at": "near k = (0.21, 0.02, 0.16)", "distance_to_the_next_conduction_band_eV": 0.0, "hole_mass_mₑ": 1.8, "hole_masses_by_direction_mₑ": {"along c": 0.59, "along b": "over 50", "normal to the bc plane": "over 50"}, "hole_density_of_states_mass_mₑ": 5.2, "effective_density_of_valence_states_at_300_K_per_cm3": 3e+20, "valence_top_at": "zone-boundary point k = (0, 1, 0)", "distance_to_the_next_valence_band_eV": 0.53}, "ground_state": {"method": "r²SCAN", "program": "dft", "energy_above_hull_meV_per_atom": 0, "magnetic_order": "none"}, "notes_on_the_results": {"notes": ["Holes, whose edge lies at the zone-boundary point k = (0, 1, 0): 0.59 mₑ along c, 84 along b and 120 normal to the bc plane, with a harmonic mean of 1.75. Their density-of-states mass, with all bands and valleys, is 5.19 mₑ. At the edge's own wavevector, the next band lies 0.65 eV lower. Among the states within 0.1 eV of the edge, that vertical distance falls to about 0.53 eV.", "The gap of these bands, 1.54 eV, is well under HSE06's with spin–orbit coupling, 3.20, so their edges may be other states than the real ones, or have other shapes."], "on_the_method": {"known_error": "We have no test on bands as narrow as its electrons', whose masses depend strongly on the functional, and whose real carriers often hop as small polarons."}}, "run_times": {"this_property": ["r²SCAN single point with band energies, 6 runs (40 atoms, 24 k-points): from 10 s (bands at 1 k-point) to 1.9 min (bands at 320 k-points) on 16 vCPUs (AMD EPYC), summing to 6.8 min.", "BoltzTraP2, band interpolation and Boltzmann transport (40 atoms, 3 bands, 514 irreducible k-points): 3 s on 4 vCPUs (AMD EPYC).", "Together these used 1.8 vCPU-hours."]}}